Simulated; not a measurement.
{"formula": "LaY2ScS4", "space_group": "P2/m", "property": "relaxed structure and formation energy", "method": {"name": "r²SCAN", "program": "dft", "known_error": "On compounds other than oxides and halides in our tests, it missed measured formation enthalpies by 0.06 eV per atom and volumes by 1.6% on average. Its competing phases and elements may have used any of our builds. Put on one zero, their energies agreed within 0.13 meV per atom in nine of ten, but about one magnetic run in fifty ended in another state."}, "notes": ["A learned potential took the relaxation's first steps, and DFT finished it. No distortion of lower symmetry was looked for, except any that an order of spins or orbitals brings, so the crystal may be unstable against one.", "The hull is built from a list of measured and predicted phases of these elements, in the same method. Most of those were relaxed by a learned potential and then loosely by DFT, which in a few left the potential's cell as it was.", "In our tests the cohesive energies of 22 transition metals missed by 0.4 eV per atom on average, and a compound carries its elements' errors in proportion.", "The states at the Fermi level are averaged over about 0.1 eV.", "A label such as Y1 counts that element's sites, in the structure's order.", "Our list of phases has no other structure of this formula, so none was compared."], "values": {"formation_energy_eV_per_atom": -2.214, "energy_above_hull_meV_per_atom": 61, "cohesive_energy_eV_per_atom": 5.72, "band_gap_eV": 0.0, "states_at_fermi_level_per_eV_per_atom": 0.52, "unenhanced_sommerfeld_coefficient_mJ_per_K2_per_mol_of_atoms": 1.23, "density_g_per_cm3": 4.74, "volume_Å3_per_atom": 21.47, "magnetic_order": "none", "dimensions_of_bonding": 3, "is_polar": false, "nearest_neighbours_Å": {"Y–S": 2.71, "Sc–S": 2.72, "La–S": 2.85}, "neighbours": {"La": "6 S (2 at 2.85 and 4 at 2.86 Å), 2 La at 3.91 Å and 6 Y (4 at 3.92 and 2 at 3.95 Å) [LaS₆ octahedron, angles 86 to 94°]", "Y1": "6 S at 2.84 Å [YS₆ octahedron, angles 87 to 93°]", "Y2": "6 S at 2.71 Å [YS₆ octahedron]", "Sc": "6 S at 2.72 Å [ScS₆ octahedron]", "S1": "3 Y (1 at 2.71 and 2 at 2.84 Å), 2 Sc at 2.72 Å and 1 La at 2.85 Å", "S2": "3 Y (2 at 2.71 and 1 at 2.84 Å), 1 Sc at 2.72 Å and 2 La at 2.86 Å"}, "shortest_distances_of_other_pairs_Å": {"Y–Y": 3.91, "Sc–Sc": 3.91, "Y–Sc": 3.92, "La–Sc": 3.94}, "lowest_mixture_of_other_formulas": [{"formula": "LaY2S3", "space_group": "P-3m1", "share_of_atoms": 0.75, "formation_energy_eV_per_atom": -2.325, "structure_is_from": "OQMD"}, {"formula": "ScS", "space_group": "P6_3/mmc", "share_of_atoms": 0.25, "formation_energy_eV_per_atom": -2.123, "structure_is_by_analogy": true}], "energy_above_that_mixture_meV_per_atom": 61}, "structure": {"cell": {"a": 6.79, "b": 3.911, "c": 6.845, "beta": 109.1}, "sites": [["La", "1a", 0, 0, 0], ["Y", "1e", 0.5, 0.5, 0], ["Y", "1g", 0.5, 0, 0.5], ["Sc", "1f", 0, 0.5, 0.5], ["S", "2m", 0.2459, 0, 0.7333], ["S", "2n", 0.2581, 0.5, 0.2687]], "relaxed_in": "r²SCAN", "before_relaxation": {"source": "a calculated one from the Alexandria database", "space_group": "P2/m", "cell": {"a": 6.805, "b": 3.898, "c": 6.87, "beta": 108.99}, "sites": [["La", "1a", 0, 0, 0], ["Y", "1e", 0.5, 0.5, 0], ["Y", "1g", 0.5, 0, 0.5], ["Sc", "1f", 0, 0.5, 0.5], ["S", "2m", 0.2448, 0, 0.7334], ["S", "2n", 0.2569, 0.5, 0.2679]]}}, "notes_on_the_results": {"notes": ["Through its 6 S, La shares edges with 2 La, 6 Y and 4 Sc, and corners with 6 Y. Through its 6 S, Y1 shares edges with 4 La, 6 Y and 2 Sc, and corners with 6 Sc. Through its 6 S, Y2 shares edges with 2 La, 6 Y and 4 Sc, and corners with 6 La. Through its 6 S, Sc shares edges with 4 La, 6 Y and 2 Sc, and corners with 6 Y.", "The formation energy is relative to double hcp La, hcp Y (ferromagnetic in r²SCAN, unlike the real metal; the moments lower that metal by about 40 meV per Y atom), hcp Sc (ferromagnetic in r²SCAN, unlike the real metal; the moments lower that metal by about 40 meV per Sc atom) and orthorhombic S₈.", "No lower state came from starting with parallel or opposed spins."]}, "run_times": {"relaxation_and_ground_state": ["The learned potential PET-MAD, first guess at the structure, which DFT may not use (8 atoms): 12 s on 4 vCPUs (AMD EPYC).", "r²SCAN single point, 8 runs (8 atoms): from 8 s (200 k-points, light settings) to 18 s (200 k-points, spin-polarised, light settings) on 4 vCPUs (AMD EPYC), summing to 96 s.", "r²SCAN single point, 5 runs: from 8 s (8 atoms, 490 k-points) to 15 s (16 atoms, 120 k-points, spin-polarised, light settings) on 16 vCPUs (AMD EPYC), summing to 59 s.", "r²SCAN relaxation, 2 runs (8 atoms): 9 s (240 k-points, 5 steps) and 16 s (490 k-points, 4 steps) on 16 vCPUs (AMD EPYC).", "r²SCAN single point with band energies (8 atoms, 250 k-points, bands at 366 k-points): 13 s on 16 vCPUs (AMD EPYC).", "Together these used 33 vCPU-minutes."]}}